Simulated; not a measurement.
{"series": "Crystals of Ti with 2 ligands bound by 1 N, 1 ligand bound by 5 C and 1 N", "what_changes": "the ligands, or the crystal's form", "about": "These values are gathered from the members' own records, and the series may have further members that aren't given here. A pair of members is compared in the methods that have both. The methods disagree on it if two put it in opposite orders, each by more than any stated margin, and it's otherwise too close to tell if one is within that margin. Signs are counted likewise. A percentage is null where the mean size is within the margin. Agreement between methods doesn't show that they're right.", "quantities": [{"quantity": "the static energy of sublimation, in kJ/mol", "methods_and_checks": ["Plane-wave PAW DFT in VASP 6.6.1, at 520 eV, without spin–orbit coupling. rev-vdW-DF2 relaxed the crystal, with its cell and in its starting symmetry unless a mode at Γ proved clearly unstable, and the free molecule. r²SCAN-D4, r²SCAN+rVV10 and, in all but the dearest crystals, PBE0-D4 are single points on those structures. The compound is taken to stay this crystal and to evaporate whole: melting, other crystal forms, the loss of a ligand and decomposition weren't calculated, so a value doesn't show that it can be sublimed. In a check against measurements, rev-vdW-DF2 met our marks for enthalpies and temperatures, but missed our mark for changes between like compounds. They're mostly halides, carbonyls, cyclopentadienyls and β-diketonates, with no amide or alkoxide. Some vibrations, single points and gases' shapes were redone after its first scores. On 69 measured crystals the enthalpy's mean error was 13% in rev-vdW-DF2, 13% in r²SCAN-D4, 19% in r²SCAN+rVV10 and 11% in PBE0-D4, with biases of +8%, +3%, +17% and +3%. Part of that is the measurements', as two of one compound differ by 13% on average, in the 39 that have several. In rev-vdW-DF2 the change between 92 like pairs was off by 14 kJ/mol (81% of its mean size), with the right sign in 40 of the 53 changes of 10 kJ/mol or more. On 29, the kelvins at which a measured pressure is reached were off by 8%, 12%, 8% and 12%, in that order of methods, and the pressures by a mean 1.0, 1.6, 1.0 and 1.7 powers of ten. For the 16 metal-organics, hypothetical packings included, log10 of the calculated pressure over the measured one averaged +1.2, +1.9, +0.1 and +2.4, and 9 M(acac)3's entropies of sublimation were 12 to 20% too high, which r²SCAN+rVV10's high enthalpies offset. Hypothetical packings were off by 24% in 25 enthalpies and 15% in 6 temperatures, in rev-vdW-DF2. The worst temperature, ZrBr4's, was off by -44%."], "members": [{"member": "Ti(C16H22N2Si)(NMe2)2 (C16H22N2Si is Cc1c(C)c(C)[c-]([Si](C)(C)[N-]c2ccccn2)c1C; NMe2 is C[N-]C) in P2_1/c, COD 7006196", "rev-vdW-DF2": 141.8, "r²SCAN-D4": 127.6, "r²SCAN+rVV10": 147.3, "PBE0-D4": 119.9}, {"member": "Ti(C15H21N3Si)(NMe2)2 (C15H21N3Si is Cc1c(C)c(C)[c-]([Si](C)(C)[N-]c2ncccn2)c1C; NMe2 is C[N-]C) in P2_1/c, COD 7006197", "rev-vdW-DF2": 136.6, "r²SCAN-D4": 123.0, "r²SCAN+rVV10": 143.2, "PBE0-D4": 115.5}], "agreement": {"margin": 2.0, "all methods": {"on_each_member's_sign": {"agree": 2, "disagree": 0}, "on_each_pair's_order": {"agree": 1, "disagree": 0}}, "r²SCAN-D4 against rev-vdW-DF2": {"on_each_member's_sign": {"agree": 2, "disagree": 0}, "on_each_pair's_order": {"agree": 1, "disagree": 0}, "mean_difference": -13.9, "mean_absolute_difference_as_percent_of_the_mean_size": 10.0, "mean_absolute_difference_in_changes_between_members_as_percent_of_their_mean_size": 11.5}, "r²SCAN+rVV10 against rev-vdW-DF2": {"on_each_member's_sign": {"agree": 2, "disagree": 0}, "on_each_pair's_order": {"agree": 1, "disagree": 0}, "mean_difference": 6.05, "mean_absolute_difference_as_percent_of_the_mean_size": 4.3, "mean_absolute_difference_in_changes_between_members_as_percent_of_their_mean_size": 21.2}, "PBE0-D4 against rev-vdW-DF2": {"on_each_member's_sign": {"agree": 2, "disagree": 0}, "on_each_pair's_order": {"agree": 1, "disagree": 0}, "mean_difference": -21.5, "mean_absolute_difference_as_percent_of_the_mean_size": 15.4, "mean_absolute_difference_in_changes_between_members_as_percent_of_their_mean_size": 15.4}}}]}